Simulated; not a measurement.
{"title": "On MgCl₂(10-14), one Mg atom takes 2 PF₃", "sort": "ligand addition", "process": "A model of a step in thermal atomic layer etching. Materials and reagents are varied systematically, so this pair needn't be a known or workable etch.", "surface": "MgCl₂(10-14). The reacting atom is one of the top Mg atoms, chosen for its low coordination. It starts with 5 Cl as neighbours, of which no Cl is terminal.", "notation": "Each energy is that of its equation's right side less the left, so it's negative where energy is released. What isn't in square brackets is a gas.", "series": [{"series": "On chlorides, heavier halides and chlorinated surfaces, a metal atom takes 2 PF₃", "what_changes": "the surface", "here": "MgCl₂(10-14)"}, {"series": "On the (10-14) face of a dichloride of the CdCl₂ type, a metal atom takes 2 PF₃", "what_changes": "the compound", "here": "MgCl₂"}, {"series": "On MgCl₂(10-14), one Mg atom takes 2 of a neutral base", "what_changes": "the ligand", "here": "PF₃"}, {"series": "On MgCl₂(10-14), one Mg atom takes one PF₃ after another", "what_changes": "their number", "here": 2}], "method": {"slab": "The slab was cut from the crystal, at r²SCAN+rVV10's lattice, as a stoichiometric and nonpolar one whose ending the learned potential PET-MAD chose. Both its sides were relaxed in r²SCAN+rVV10 before its lowest atoms were held. For this record DFT relaxed all but the 18 held atoms of the slab's 72 (Mg₂₄Cl₄₈), in a periodic cell of 13.03 by 13.03 Å at 113° (1.56 nm²) that is 27.5 Å high.", "dft": "Plane-wave PAW DFT in our DFT code, with a cutoff of 570 eV (around which the plane waves fade out), the Γ point alone, Gaussian smearing of 0.02 eV and a dipole correction. Each gas is one molecule in a box, at the same cutoff. Structures were converged on r²SCAN+rVV10's own forces, to 0.03 eV/Å unless a doubt says otherwise, by our optimiser, in which a learned potential only chooses the next point. Each energy is then a single point with a search for lower electronic states, magnetic ones included. The values in HSE06-D3(BJ), rev-vdW-DF2, RPBE and ωB97M-V are such single points on r²SCAN+rVV10's structures, and not those methods' own minima or saddles. RPBE has no dispersion term, so can put a state that dispersion binds, as it does a large adsorbed molecule, far too high.", "search": "Each changed surface was searched with the potential PET-MAD-S 1.6, learned from r²SCAN without spin, with D3(BJ) added, in 144 to 528 relaxations from random starts, short hot dynamics, ligands placed anew and hops of anions. Only forms in which every ligand is whole and bonded to the reacting atom, and no other metal atom has moved by over 1.6 Å, were counted. Those counts include a deeper search, from new starts and with more moves of anions, for the surface with 2 PF₃ on its Mg atom and the surface without its Mg atom and 2 Cl. The vacancy was also searched without the limit on moves, which gained 0.1 eV at most. Molecules' shapes and spins were searched with the learned potential OrbMol-v2. DFT relaxed the lowest one or few of each, and its own lowest is given. A lower form may exist.", "crystal": "The bulk crystal is MgCl₂ in the space group R-3m, relaxed in r²SCAN+rVV10, with a 7×7×7 mesh of k-points."}, "known_errors": ["This sort of step hasn't been checked against measurements on surfaces.", "A search with twice the effort and another seed led DFT to a form of one of the changed surfaces over 0.1 eV lower in 11 of 46 repeated cases (by up to 1.33 eV). Those repeats were made without any deeper search. On halides, slabs with 1.5 to 2.1 times the atoms changed 12 cases' energies by 0.076 eV on average (2.1% of their mean size), and by at most 0.22. VASP, on the same structures and where it found the same total moments, changed 26 cases' energies by 0.035 eV on average (1.3% of their mean size), and by at most 0.18. A finer k-mesh changed 24 cases' energies by 0.007 eV on average (0.2% of their mean size), and by at most 0.08.", "With two or more ligands on the atom, one search alone can miss a far lower form. ", "Molecules and crystals passed our check of the changes between like cases, against measured or tabulated enthalpies, which include the vibrations that these energies lack. r²SCAN+rVV10's mean errors, with their shares of the enthalpies' mean size, were 0.17 eV (5%) for 19 sublimations of halides, 0.10 eV (9%) for 13 gaseous dimers and adducts, 0.31 eV (33%) for 9 gas reactions that each exchange two to four F for Cl (half of it from InF₃ alone) and 0.33 eV (35%) for 4 reactions that form gaseous acetylacetonates. In the first two groups its values mostly lie above the enthalpies. On r²SCAN+rVV10's structures the four shares were 4, 8, 50 and 52% in HSE06-D3(BJ); 11, 10, 39 and 46% in rev-vdW-DF2; 43, 42, 41 and 53% in RPBE; 4, 5, 35 and 24% in ωB97M-V.", "Energies are electronic ones, extrapolated to no smearing, with no zero-point, thermal or entropy terms and no spin–orbit coupling. They hold for this slab and coverage, and the slab's size wasn't varied for this case.", "These are differences between minima. No barrier was calculated, nor any decomposition of the ligands, and each gas is the one written molecule, though some would condense or form larger ones."], "values": [{"quantity": "energy to take up the last ligand", "definition": "[the surface with 1 PF₃ on its Mg atom] + PF₃ → [the surface with 2 PF₃ on its Mg atom]", "eV": {"r²SCAN+rVV10": 0.44, "HSE06-D3(BJ)": 0.57, "rev-vdW-DF2": 0.57, "RPBE": 0.69, "ωB97M-V": 0.64}, "agreement": "The 4 methods with dispersion agree on the sign, and span 0.20 eV, or 45% of r²SCAN+rVV10's value. RPBE, without dispersion, has the same sign as r²SCAN+rVV10."}, {"quantity": "energy for the atom to leave with its ligands", "definition": "[the surface with 2 PF₃ on its Mg atom] → [the surface without its Mg atom and 2 Cl] + MgCl₂(PF₃)₂", "eV": {"r²SCAN+rVV10": 2.61, "HSE06-D3(BJ)": 2.66, "rev-vdW-DF2": 2.33, "RPBE": 1.08, "ωB97M-V": 2.61}, "agreement": "The 4 methods with dispersion agree on the sign, and span 0.33 eV, or 13% of r²SCAN+rVV10's value. RPBE, without dispersion, has the same sign as r²SCAN+rVV10."}, {"quantity": "energy for the atom to leave as its plain halide", "definition": "[the starting surface] → [the surface without its Mg atom and 2 Cl] + MgCl₂", "eV": {"r²SCAN+rVV10": 3.39, "HSE06-D3(BJ)": 3.48, "rev-vdW-DF2": 3.07, "RPBE": 1.98, "ωB97M-V": 3.39}, "agreement": "The 4 methods with dispersion agree on the sign, and span 0.41 eV, or 12% of r²SCAN+rVV10's value. RPBE, without dispersion, has the same sign as r²SCAN+rVV10."}, {"quantity": "energy of the whole removal from this site", "definition": "[the starting surface] + 2 PF₃ → [the surface without its Mg atom and 2 Cl] + MgCl₂(PF₃)₂", "eV": {"r²SCAN+rVV10": 2.62, "HSE06-D3(BJ)": 2.78, "rev-vdW-DF2": 2.61, "RPBE": 1.86, "ωB97M-V": 2.88}, "agreement": "The 4 methods with dispersion agree on the sign, and span 0.27 eV, or 10% of r²SCAN+rVV10's value. RPBE, without dispersion, has the same sign as r²SCAN+rVV10."}, {"quantity": "energy of the whole removal from the bulk crystal", "definition": "[one Mg atom's share of the bulk crystal] + 2 PF₃ → MgCl₂(PF₃)₂", "eV": {"r²SCAN+rVV10": 1.94, "HSE06-D3(BJ)": 2.08, "rev-vdW-DF2": 1.95, "RPBE": 1.4, "ωB97M-V": 2.19}, "agreement": "The 4 methods with dispersion agree on the sign, and span 0.25 eV, or 13% of r²SCAN+rVV10's value. RPBE, without dispersion, has the same sign as r²SCAN+rVV10."}], "notes": ["In the search for the surface with 2 PF₃ on its Mg atom, the learned potential met a form 0.91 eV below its own lowest, in which a ligand was no longer bonded to the reacting atom, and which DFT didn't calculate. That form was passed over, so the state may be metastable.", "In r²SCAN+rVV10 the last PF₃'s uptake costs energy. Only forms that hold it on this Mg atom were counted, so that state may be a forced one, whose energy includes the cost of opening the site, or a lower form was missed. The bonds that tie the atom to the surface fall from 5 to 4."], "states": {"about": "All of these are r²SCAN+rVV10's, unless a key names another method. An atom's number is its place in the cell, and a bonded neighbour is any atom within about 1.3 times the sum of the covalent radii. A slab's gap and edges are those of the whole thin slab at its k-points, surface states and underside included, so they aren't the material's own. Where a molecule has no bound empty level, its LUMO is a state of its box. The dipole is the whole cell's, and is positive where its positive end is on top. Numbers differ from state to state. Positions are those of the reacting atom, its ligands and their bonded neighbours, or of the atoms around a vacancy, with the vacuum along +z.", "each": [{"state": "the starting surface", "formula": "Mg₂₄Cl₄₈", "bonded_neighbours_Å": {"Mg24": "Cl66 2.39, Cl61 2.39, Cl48 2.44, Cl58 2.56, Cl59 2.56"}, "bonds_that_tie_it_to_the_surface_Å": {"Mg24": [2.39, 2.39, 2.44, 2.56, 2.56]}, "bader_charges_e": {"Mg24": 1.74}, "gap_eV": {"r²SCAN+rVV10": 6.11, "HSE06-D3(BJ)": 6.69}, "band_edges_from_the_vacuum_eV": {"r²SCAN+rVV10": {"highest_filled": -7.84, "lowest_empty": -1.73}, "HSE06-D3(BJ)": {"highest_filled": -8.43, "lowest_empty": -1.74}}, "dipole_e_Å": 0.01, "positions_Å": "Mg24 9.83 1.74 13.87; Cl48 9.98 1.96 11.45; Cl58 9.31 4.24 13.98; Cl59 12.34 2.24 13.98; Cl61 10.53 -0.49 14.39; Cl66 7.51 1.51 14.39"}, {"state": "the surface with 1 PF₃ on its Mg atom", "formula": "Mg₂₄PCl₄₈F₃", "bonded_neighbours_Å": {"Mg24": "Cl66 2.42, Cl61 2.43, Cl48 2.47, Cl58 2.57, Cl59 2.58, P73 2.74"}, "bonds_that_tie_it_to_the_surface_Å": {"Mg24": [2.42, 2.43, 2.47, 2.57, 2.58]}, "ligands'_bonds_to_metal_atoms_Å": ["PF₃: P73–Mg24 2.74"], "rise_from_its_starting_place_Å": 0.09, "bader_charges_e": {"Mg24": 1.73, "P73": 2.43, "sum over the ligands": -0.02}, "gap_eV": {"r²SCAN+rVV10": 6.12, "HSE06-D3(BJ)": 6.72}, "dipole_e_Å": 0.05}, {"state": "the surface with 2 PF₃ on its Mg atom", "formula": "Mg₂₄P₂Cl₄₈F₆", "other_starts_relaxed_by_dft_lie_higher_by_eV": [0.36, 0.4, 0.44], "bonded_neighbours_Å": {"Mg24": "Cl58 2.49, Cl59 2.49, Cl61 2.55, Cl66 2.55, P73 2.60, P77 2.69"}, "bonds_that_tie_it_to_the_surface_Å": {"Mg24": [2.49, 2.49, 2.55, 2.55]}, "ligands'_bonds_to_metal_atoms_Å": ["PF₃: P73–Mg24 2.60", "PF₃: P77–Mg24 2.69"], "rise_from_its_starting_place_Å": 1.28, "bader_charges_e": {"Mg24": 1.73, "P73": 2.4, "P77": 2.44, "sum over the ligands": -0.08}, "gap_eV": {"r²SCAN+rVV10": 5.81, "HSE06-D3(BJ)": 6.56}, "band_edges_from_the_vacuum_eV": {"r²SCAN+rVV10": {"highest_filled": -7.64, "lowest_empty": -1.83}, "HSE06-D3(BJ)": {"highest_filled": -8.26, "lowest_empty": -1.7}}, "dipole_e_Å": 0.04, "positions_Å": "Mg24 10.42 2.63 15.15; Cl58 9.64 4.70 14.00; Cl59 12.63 2.72 14.00; Cl61 8.10 2.92 16.17; Cl66 11.60 0.60 16.17; P73 9.06 0.58 14.30; F74 7.75 0.78 13.50; F75 8.49 -0.29 15.46; F76 9.77 -0.55 13.49; P77 11.37 4.05 17.23; F78 11.00 3.48 18.63; F79 10.92 5.52 17.42; F80 12.90 4.21 17.41"}, {"state": "PF₃", "formula": "PF₃", "bader_charges_e": {"P1": 2.46}}, {"state": "the surface without its Mg atom and 2 Cl", "formula": "Mg₂₃Cl₄₆", "bonded_neighbours_Å": {"Cl46": "Mg20 2.39, Mg17 2.39", "Cl63": "Mg23 2.30, Mg17 2.50", "Cl57": "Mg15 2.29, Mg20 2.50", "Mg17": "Cl46 2.39, Cl63 2.50, Cl49 2.51, Cl56 2.58, Cl44 2.59, Cl32 2.61", "Mg23": "Cl63 2.30, Cl62 2.34, Cl56 2.39, Cl54 2.40", "Mg15": "Cl57 2.29, Cl59 2.34, Cl47 2.39, Cl58 2.40", "Cl56": "Mg23 2.39, Mg14 2.50, Mg17 2.58", "Mg14": "Cl44 2.46, Cl31 2.47, Cl40 2.47, Cl56 2.50, Cl41 2.53, Cl54 2.54"}, "gap_eV": {"r²SCAN+rVV10": 5.61, "HSE06-D3(BJ)": 6.21}, "dipole_e_Å": 0.23, "positions_Å": "Mg14 6.40 6.47 11.41; Mg15 13.34 -0.01 13.90; Mg17 9.42 4.27 11.63; Mg23 6.79 4.21 13.86; Cl46 9.98 1.95 11.47; Cl56 6.86 4.01 11.48; Cl57 12.39 2.07 14.11; Cl63 9.07 4.16 14.10"}, {"state": "MgCl₂(PF₃)₂", "formula": "MgP₂Cl₂F₆", "bonded_neighbours_Å": {"Mg1": "Cl3 2.21, Cl2 2.21, P4 2.73, P8 2.73"}, "bader_charges_e": {"Mg1": 1.7, "Cl2": -0.83, "Cl3": -0.83, "P4": 2.42, "P8": 2.42}, "homo_lumo_gap_eV": {"r²SCAN+rVV10": 4.83, "HSE06-D3(BJ)": 5.75}, "positions_Å": "Mg1 8.39 9.48 7.70; Cl2 6.70 8.77 6.46; Cl3 9.75 10.91 8.70; P4 10.70 8.14 7.17; F5 10.93 6.85 6.33; F6 11.36 7.68 8.51; F7 11.84 9.02 6.59; P8 7.62 7.44 9.34; F9 6.10 7.39 9.65; F10 8.17 7.04 10.74; F11 7.80 6.08 8.61"}, {"state": "MgCl₂", "formula": "MgCl₂", "bonded_neighbours_Å": {"Mg1": "Cl3 2.17, Cl2 2.17"}, "bader_charges_e": {"Mg1": 1.7, "Cl3": -0.85}}]}, "run_times": ["r²SCAN+rVV10 relaxation in our DFT code, with the learned potential PET-MAD choosing the steps, 8 runs (69 to 80 atoms): 32 to 93 s each on 16 vCPUs (AMD EPYC, Intel Xeon).", "r²SCAN+rVV10 single point in our DFT code, with a search for lower electronic states, 8 runs (69 to 80 atoms): 41 to 176 s each on 16 vCPUs (AMD EPYC, AMD EPYC 9755, Intel Xeon).", "search for low forms with the learned potential PET-MAD and D3(BJ), 7 runs (69 to 80 atoms): 549 to 1,592 s each on 16 vCPUs (AMD EPYC, Intel Xeon).", "search for low forms with the learned potential PET-MAD and D3(BJ) (72 atoms): 711 s on 32 vCPUs (AMD EPYC).", "rev-vdW-DF2 single point in our DFT code, with a search for lower electronic states, 5 runs (69 to 80 atoms): 30 to 86 s each on 16 vCPUs (AMD EPYC, AMD EPYC 9755).", "RPBE single point in our DFT code, with a search for lower electronic states, 5 runs (69 to 80 atoms): 20 to 53 s each on 16 vCPUs (AMD EPYC, AMD EPYC 9755).", "HSE06-D3(BJ) single point in our DFT code, with a search for lower electronic states, 3 runs (69 to 72 atoms): 12 to 16 s each on one H200.", "ωB97M-V single point in our DFT code, with a search for lower electronic states, 3 runs (69 to 72 atoms): 26 to 29 s each on one H200.", "HSE06-D3(BJ) single point in our DFT code, with a search for lower electronic states, 2 runs (76 to 80 atoms): 13 s each on one H100.", "ωB97M-V single point in our DFT code, with a search for lower electronic states, 2 runs (76 to 80 atoms): 31 to 32 s each on one H100.", "search for a molecule's low forms with the learned potential OrbMol-v2, 3 runs (3 to 11 atoms): 8 to 33 s each on 8 vCPUs (AMD EPYC).", "r²SCAN+rVV10 relaxation of a molecule in our DFT code, with the learned potential OrbMol-v2 choosing the steps, 3 runs (3 to 11 atoms): 14 to 61 s each on 16 vCPUs (AMD EPYC, Intel Xeon).", "r²SCAN+rVV10 single point of a molecule in our DFT code, with a search for lower electronic states, 2 runs (3 to 4 atoms): 36 to 38 s each on 8 vCPUs (AMD EPYC).", "rev-vdW-DF2 single point of a molecule in our DFT code, with a search for lower electronic states, 2 runs (3 to 4 atoms): 18 to 24 s each on 8 vCPUs (AMD EPYC).", "RPBE single point of a molecule in our DFT code, with a search for lower electronic states, 2 runs (3 to 4 atoms): 12 s each on 8 vCPUs (AMD EPYC).", "HSE06-D3(BJ) single point of a molecule in our DFT code, with a search for lower electronic states, 2 runs (3 to 4 atoms): 23 to 25 s each on 8 vCPUs (AMD EPYC).", "ωB97M-V single point of a molecule in our DFT code, with a search for lower electronic states, 2 runs (3 to 4 atoms): 52 to 57 s each on 8 vCPUs (AMD EPYC).", "r²SCAN+rVV10 single point of a molecule in our DFT code, with a search for lower electronic states (11 atoms): 56 s on 16 vCPUs (AMD EPYC).", "rev-vdW-DF2 single point of a molecule in our DFT code, with a search for lower electronic states (11 atoms): 50 s on 16 vCPUs (AMD EPYC).", "RPBE single point of a molecule in our DFT code, with a search for lower electronic states (11 atoms): 25 s on 16 vCPUs (AMD EPYC 9755).", "HSE06-D3(BJ) single point of a molecule in our DFT code, with a search for lower electronic states (11 atoms): 10 s on one H100.", "ωB97M-V single point of a molecule in our DFT code, with a search for lower electronic states (11 atoms): 19 s on one H100.", "r²SCAN+rVV10 single point of the bulk crystal in our DFT code, with a search for lower electronic states (3 atoms): 4 s on 16 vCPUs (AMD EPYC).", "rev-vdW-DF2 single point of the bulk crystal in our DFT code, with a search for lower electronic states (3 atoms): 4 s on 16 vCPUs (AMD EPYC).", "RPBE single point of the bulk crystal in our DFT code, with a search for lower electronic states (3 atoms): 4 s on 16 vCPUs (AMD EPYC).", "HSE06-D3(BJ) single point of the bulk crystal in our DFT code, with a search for lower electronic states (3 atoms): 69 s on 16 vCPUs (AMD EPYC).", "ωB97M-V single point of the bulk crystal in our DFT code, with a search for lower electronic states (3 atoms): 16 s on one H200."]}